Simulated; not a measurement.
{"property": "XPS core-level shifts at a defect", "host": "monoclinic ZrO₂", "formula": "ZrO2", "space_group": "P2_1/c", "defect": "F on a site of O next to N on a site of O", "symbol": "F_O–N_O(0)", "charge": 0, "series": ["Core-level shifts of F in monoclinic ZrO₂", "Core-level shifts of N in monoclinic ZrO₂", "Core-level shifts of the host's atoms around a guest on a site of O next to N on a site of O in monoclinic ZrO₂"], "method": "Every value is calculated by DFT, and not measured, in the plane-wave PAW program VASP 6.6.1. The cell has 144 sites, on a lattice from r²SCAN in our DFT code, with one mean-value k-point, a cutoff of 410 eV and the PAW files F, N, O and Zr_sv. The start is the lowest state of this charge in an earlier search of many sites, shapes and spins, in r²SCAN and HSE06. Its relaxation is in the meta-GGA r²SCAN, as a closed shell. That state's bonds, charges and core levels are used to choose at most three atoms, within 5.5 Å of the defect. On that structure, r²SCAN, the screened hybrid HSE06 and the GGA PBEsol give each one's binding energy as the difference of two total energies (ΔSCF), without and with a whole core hole. Its electron leaves the cell, the valence electrons relax, and the atoms and the other core electrons are held. The hole has no spin, and there is no spin–orbit coupling. Such an energy holds a constant of the PAW file, so only its shift is given, from a reference in the same supercell. Our own code aligns each cell with the perfect one by its far atoms' core levels, and takes out the potential of a charged defect's images, as Kumagai and Oba's point charges (Phys. Rev. B 89, 195205) in the crystal's calculated static permittivity. Bader charges are from critic2, with the smooth valence density summed in the whole density's basins, so they can differ from all-electron ones. The warm-ups start from neutral atoms' density, which in a charged cell draws a harmless warning from VASP's mixer (BRMIX).", "definitions": "A positive shift is to a higher binding energy. It's that between two peaks of one sample, with one Fermi level, in the limit of few defects. A defect that moves the Fermi level also moves all the peaks together, which isn't counted. A charged defect's own potential is counted, with no screening by free carriers or by a nearby defect of the other sign. The initial-state part is from the Kohn–Sham core level in the ground state, and the screening part is the rest, which is negative where the electrons screen the hole better than at the reference. The final state is the one that an SCF with a closed shell reached, and there are no satellites, widths or intensities. Few atoms lie beside a dilute defect, so a shift doesn't show that its peak could be seen. A small v is a vacancy.", "lab_check": "This method missed its lab check, whose mark was a mean miss of 25%. On 36 shifts of a host's atom with one or two known bonds changed, r²SCAN's mean miss was 0.63 eV, or 56% of the measured shifts' mean size (59% in HSE06 and 52% in PBEsol). Of the 34 that were measured at 0.3 eV or more, it gave 33 the right sign and 1 almost no shift, but it gave the smaller shift of Si–H in silicon the wrong sign. All are lines of O, C, Si, Ge or As, so no metal's line was checked, and none was measured at a lone defect in a bulk crystal. They are of the same bond at a surface, at an interface or in a film, where its strain, screening and charge differ. Our shift was too large in 13 of the 14 where our defect was charged (mostly O–H), and too small in 15 of the 22 where it was neutral. On 6 shifts between two forms of a guest, mostly in heavily doped or implanted samples, r²SCAN's mean miss was 2.55 eV (89%), with every sign right. Most of that miss is from two shifts in SiO₂ between forms of opposite charge, which it made about 2.5 times too large.", "known_error": "In our tests in r²SCAN, a cell about twice as large moved 35 shifts at 16 charged defects by a mean 0.02 eV (1.5% of their mean size) and at most 0.08, and 12 shifts at 6 neutral ones by a mean 0.04 eV (6%) and at most 0.15, at a deep defect in silicon. A cutoff of 600 eV with harder PAW files for the light elements moved 20 shifts by a mean 0.01 eV (0.7%). Like atoms' core levels in the perfect cells differ by up to 0.04 eV, and mostly by under 0.01, so a shift of under 0.1 eV means little. Searching 61 defects again, with three times the random moves, found a lower state at 7 of their 183 stable charges (4%).", "lines": [{"line": "F 1s", "atom": "F1", "which": "the defect's own F", "neighbours_in_r²SCAN": "3 Zr at 2.13 to 2.32 Å, 1 N at 2.55 Å and 3 O at 2.55 to 2.74 Å", "Bader_charge_in_r²SCAN_e": -0.8, "against": "the line of F_O(+1) in the same crystal", "shift_eV": {"r²SCAN": -0.39, "HSE06": -0.41, "PBEsol": -0.36}, "agreement_between_methods": "The three methods agree on the sign. They span 0.05 eV, or 13% of their mean size.", "parts_in_r²SCAN_eV": {"initial_state": -0.34, "screening": -0.05}, "alignment_and_images_included_in_r²SCAN_eV": -0.15, "reference_sites_in_r²SCAN": [{"neighbours": "3 Zr at 2.17 to 2.30 Å and 6 O at 2.50 to 2.80 Å", "Bader_charge_e": -0.8}]}, {"line": "N 1s", "atom": "N2", "which": "the defect's own N", "neighbours_in_r²SCAN": "4 Zr at 2.12 to 2.22 Å, 1 F at 2.55 Å and 3 O at 2.65 to 2.73 Å", "Bader_charge_in_r²SCAN_e": -1.69, "against": "the line of N_O(-1) in the same crystal", "shift_eV": {"r²SCAN": 0.32, "HSE06": 0.33, "PBEsol": 0.3}, "agreement_between_methods": "The three methods agree on the sign. They span 0.03 eV, or 9% of their mean size.", "parts_in_r²SCAN_eV": {"initial_state": 0.31, "screening": 0.01}, "alignment_and_images_included_in_r²SCAN_eV": 0.16, "reference_sites_in_r²SCAN": [{"neighbours": "4 Zr at 2.11 to 2.19 Å and 4 O at 2.59 to 2.72 Å", "Bader_charge_e": -1.68}]}, {"line": "Zr 3d", "atom": "Zr3", "which": "the Zr whose bonds the defect changes most, or one of several such, which is on or near a site of its own, 2.1 Å from the nearest part of the defect", "neighbours_in_r²SCAN": "5 O at 2.06 to 2.26 Å, 1 N at 2.12 Å and 1 F at 2.32 Å", "Bader_charge_in_r²SCAN_e": 2.6, "against": "the line of Zr in the perfect crystal", "shift_eV": {"r²SCAN": -0.3, "HSE06": -0.31, "PBEsol": -0.26}, "agreement_between_methods": "The three methods agree on the sign. They span 0.05 eV, or 17% of their mean size.", "parts_in_r²SCAN_eV": {"initial_state": -0.17, "screening": -0.13}, "alignment_and_images_included_in_r²SCAN_eV": 0.01, "reference_sites_in_r²SCAN": [{"neighbours": "7 O at 2.05 to 2.27 Å", "Bader_charge_e": 2.66}]}], "structure_in_r²SCAN": {"shape": "One F lies on a 3-fold site of O, with 3 Zr at 2.13 to 2.32 Å, 1 N at 2.55 Å and 3 O at 2.55 to 2.74 Å. One N lies on a 4-fold site of O, with 4 Zr at 2.12 to 2.22 Å, 1 F at 2.55 Å and 3 O at 2.65 to 2.73 Å. Those two atoms are 2.55 Å apart. The site of O that holds F is of kind 2 of 2, which has 3 Zr at 2.05 to 2.16 Å in the perfect crystal. The site of O that holds N is of kind 1 of 2, which has 4 Zr at 2.15 to 2.27 Å in the perfect crystal.", "largest_force_eV_per_Å": 0.03, "triplet_above_the_closed_shell_at_this_structure_and_k_point_eV": 4.22, "nearest_and_most_shifted_atoms": {"columns": "atom, x, y and z (Å from the defect's middle), Bader charge (e), and initial-state shift (eV; F 1s, N 1s, O 1s and Zr 3d) from its own site in the perfect crystal, or for one of the defect's own atoms from its reference", "rows": ["F1 -1.179 -0.199 -0.447 -0.80 -0.34", "N2 1.179 0.200 0.447 -1.69 +0.31", "Zr3 -0.231 -0.943 1.540 +2.60 -0.17", "Zr4 -2.893 -1.438 -0.730 +2.66 +0.14", "Zr5 1.929 1.654 1.855 +2.62 -0.22", "Zr6 0.250 1.321 -1.167 +2.62 -0.04", "Zr7 2.335 -1.309 -0.694 +2.63 -0.16", "O8 -2.003 -2.037 1.124 -1.31 -0.03", "O9 0.826 2.816 0.238 -1.35 +0.00", "O10 -0.634 0.522 -2.984 -1.30 +0.02", "O11 1.758 0.141 -2.188 -1.35 -0.02", "O12 0.855 0.114 3.158 -1.35 +0.05", "O13 -1.561 2.333 -1.413 -1.30 -0.02", "O14 0.786 -2.519 0.284 -1.36 -0.02", "O15 -1.489 0.548 2.201 -1.30 -0.01", "O16 -3.447 0.095 -2.112 -1.36 +0.07", "O17 1.263 2.801 -2.372 -1.35 +0.16", "O18 -4.378 -2.508 0.265 -1.35 +0.18", "O19 -3.936 -2.443 -2.357 -1.36 +0.14", "O20 3.570 -2.867 -1.442 -1.31 -0.16"]}, "references": {"F_O(+1)": "One F lies on a 3-fold site of O, with 3 Zr at 2.17 to 2.30 Å and 6 O at 2.50 to 2.80 Å. The site of O that holds F is of kind 2 of 2, which has 3 Zr at 2.05 to 2.16 Å in the perfect crystal.", "N_O(-1)": "One N lies on a 4-fold site of O, with 4 Zr at 2.11 to 2.19 Å and 4 O at 2.59 to 2.72 Å. The site of O that holds N is of kind 1 of 2, which has 4 Zr at 2.15 to 2.27 Å in the perfect crystal."}, "primitive_cell_Å": ["5.1534 0.0000 -0.0098", "0.0000 5.2249 0.0000", "-0.8617 0.0000 5.2606"], "supercell_matrix": [[-1, -2, -1], [1, -2, 1], [-2, 1, 1]], "nearest_image_Å": 12.5}, "run_times": ["r²SCAN relaxation in VASP, with core levels and a triplet's single point, 3 runs (144 atoms): 593 to 848 s each on 16 vCPUs (AMD EPYC, Intel Xeon).", "r²SCAN relaxation of the perfect cell in VASP, with core levels and Bader charges (144 atoms): 405 s on 16 vCPUs (AMD EPYC).", "r²SCAN single point in VASP, and its Bader charges in critic2, 4 runs (144 atoms): 221 to 312 s each on 16 vCPUs (AMD EPYC, Intel Xeon).", "r²SCAN single points without a core hole and with each, in VASP, from a semilocal warm-up, 5 runs (144 atoms): 260 to 905 s each on 16 vCPUs (AMD EPYC, Intel Xeon).", "HSE06 single point without a core hole, in VASP, from a semilocal warm-up, 4 runs (144 atoms): 1,055 to 1,479 s each on 16 vCPUs (AMD EPYC).", "HSE06 single point with a core hole, in VASP, from a semilocal warm-up, 8 runs (144 atoms): 846 to 1,381 s each on 16 vCPUs (AMD EPYC).", "PBEsol single points without a core hole and with each, in VASP, from a semilocal warm-up, 5 runs (144 atoms): 239 to 523 s each on 16 vCPUs (AMD EPYC).", "PBEsol single point without a core hole, in VASP, from a semilocal warm-up (144 atoms): 140 s on 16 vCPUs (AMD EPYC)."]}